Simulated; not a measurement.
{"formula": "C2H4N3O4PZn", "space_group": "Pca2_1", "property": "band gap", "method": {"name": "HSE06, without phonons or spin–orbit coupling, but for the values that name the coupling", "program": "dft"}, "structure": {"cell": {"a": 8.467, "b": 8.387, "c": 8.796}, "sites": [["Zn", "4a", 0.1727, 0.1746, 0], ["C", "4a", 0.0707, 0.471, 0.1713], ["C", "4a", 0.1818, 0.6489, 0.0307], ["P", "4a", 0.0441, 0.0384, 0.2986], ["O", "4a", 0.0127, 0.1278, 0.8469], ["O", "4a", 0.1005, 0.8591, 0.7427], ["O", "4a", 0.1182, 0.1335, 0.426], ["O", "4a", 0.1567, 0.0164, 0.1621], ["N", "4a", 0.0898, 0.6288, 0.1555], ["N", "4a", 0.1473, 0.3982, 0.0609], ["N", "4a", 0.2187, 0.5114, 0.9703], ["H", "4a", 0.0032, 0.4138, 0.2597], ["H", "4a", 0.0465, 0.7176, 0.2256], ["H", "4a", 0.1913, 0.9246, 0.7022], ["H", "4a", 0.2173, 0.7633, 0.9873]], "relaxed_in": "r²SCAN+rVV10", "starting_structure": "a measured one from the Crystallography Open Database"}, "values": {"band_gap_eV": 6.83, "gap_type": "direct", "valence_top_at": "Γ", "conduction_bottom_at": "Γ", "least_direct_gap_eV": 6.83, "band_gap_with_spin_orbit_eV": 6.83}, "ground_state": {"method": "r²SCAN+rVV10", "program": "dft", "energy_above_hull_meV_per_atom": 133, "band_gap_eV": 5.69, "magnetic_order": "none"}, "notes_on_the_results": {"notes": ["Spin–orbit coupling doesn't change the gap in r²SCAN on this structure, and so is taken not to change HSE06's."], "on_the_method": {"known_error": "In our tests on 19 crystals other than halides to which it gave over 6 eV, HSE06 missed the measured gap, mostly an edge of absorption, by 0.65 eV on average, and was usually too narrow."}}, "run_times": {"this_property": ["HSE06 single point with band energies (60 atoms, 3×3×3 k-mesh, bands at 7 k-points): 42 s on 32 vCPUs (AMD EPYC).", "r²SCAN single point, 2 runs (60 atoms): 14 s (3×3×3 k-mesh) and 27 s (72 k-points) on 16 vCPUs (AMD EPYC).", "r²SCAN single point with band energies, 2 runs (60 atoms, 3×3×3 k-mesh): 21 s (bands at 15 k-points) and 38 s (bands at 43 k-points) on 16 vCPUs (AMD EPYC).", "r²SCAN+SOC single point with band energies (60 atoms, 3×3×3 k-mesh, with a search for the band edges over many further k-points): 4.0 min on 16 vCPUs (AMD EPYC).", "Together these used 1.9 vCPU-hours.", "Of these, the runs added for a study of the band edges with spin–orbit coupling (methods run: r²SCAN, r²SCAN+SOC) used 90 vCPU-minutes.", "A calculation may also rest on runs that weren't added for it."]}}